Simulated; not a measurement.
{"formula": "Ba4RuIr2O10", "space_group": "Cmc2_1", "property": "electric field gradients and quadrupole couplings", "method": {"name": "r²SCAN", "program": "dft", "known_error": "These runs use the DFT code's usual PAW data, as the ground state did."}, "notes": ["The gradients are for atoms at rest. Vzz is the tensor's principal value of largest size. A coupling is the size of eQVzz/h, for the isotope's tabulated quadrupole moment Q (Stone, IAEA, INDC(NDS)-0833, 2021). A site's number counts its element's sites in the structure's order.", "Spin–orbit coupling is left out, which can move the gradients at and beside Ir. In our tests it moved some heavy elements' by next to nothing, and Bi's in Bi₂Se₃ by over half.", "The gradients are those of the magnetic state, whose order, uneven filling of the orbitals or slight distortion can give a site a gradient or an asymmetry that the structure's symmetry forbids. Where it makes a site's atoms differ, the largest is given. An NQR line leaves out the hyperfine field of that order, which would split it.", "The gradient at Ru depends on how its open d shell is filled, which spin–orbit coupling, left out here, can change. In our tests on four salts of Fe with nearly degenerate d orbitals, the splittings were mostly 1.6 to 3 times too large.", "The remaining notes are on the crystal's structure and ground state.", "The ground state's band edges weren't searched for again with spin–orbit coupling, so its gap with that may be too wide. The ground state's two gaps alone don't show whether spin–orbit coupling has inverted the bands.", "With spin–orbit coupling a gap in r²SCAN is usually too narrow, unless the bands are inverted, so it needn't be nearer the real one than the gap without.", "The magnetic orders were compared without spin–orbit coupling, which is strong on Ru, and can change which is lowest.", "r²SCAN can choose the wrong magnetic order, or give one to a crystal that really has none."], "caution": "Some of these results are doubtful; see the notes after them.", "structure": {"cell": {"a": 5.793, "b": 13.279, "c": 13.17}, "sites": [["Ba", "4a", 0, 0.0104, 0], ["Ba", "4a", 0, 0.2121, 0.2458], ["Ba", "4a", 0, 0.2849, 0.524], ["Ba", "4a", 0, 0.4918, 0.771], ["Ru", "4a", 0, 0.3749, 0.0347], ["Ir", "4a", 0, 0.1274, 0.736], ["Ir", "4a", 0, 0.2505, 0.8848], ["O", "4a", 0, 0.021, 0.229], ["O", "4a", 0, 0.2145, 0.0353], ["O", "4a", 0, 0.2879, 0.7337], ["O", "4a", 0, 0.4823, 0.5336], ["O", "8b", 0.2321, 0.1388, 0.8517], ["O", "8b", 0.2295, 0.3616, 0.9196], ["O", "8b", 0.2485, 0.1318, 0.6312]], "relaxed_in": "r²SCAN", "starting_structure": "a guess, made by putting other elements into another crystal's structure, and relaxing or resizing it with learned potentials"}, "values": {"sites": {"Ba1": {"Vzz_1e21_V_per_m2": 5.19, "asymmetry": 0.74, "isotope": "137Ba", "quadrupole_coupling_size_MHz": 29.6, "highest_NQR_line_MHz": 16.1}, "Ba2": {"Vzz_1e21_V_per_m2": -6.7, "asymmetry": 0.86, "isotope": "137Ba", "quadrupole_coupling_size_MHz": 38.2, "highest_NQR_line_MHz": 21.3}, "Ba3": {"Vzz_1e21_V_per_m2": -6.42, "asymmetry": 0.88, "isotope": "137Ba", "quadrupole_coupling_size_MHz": 36.6, "highest_NQR_line_MHz": 20.5}, "Ba4": {"Vzz_1e21_V_per_m2": 6.76, "asymmetry": 0.05, "isotope": "137Ba", "quadrupole_coupling_size_MHz": 38.6, "highest_NQR_line_MHz": 19.3}, "Ru": {"Vzz_1e21_V_per_m2": -1.91, "asymmetry": 0.13, "isotope": "101Ru", "quadrupole_coupling_size_MHz": 21.2, "highest_NQR_line_MHz": 6.34}, "Ir1": {"Vzz_1e21_V_per_m2": 25.2, "asymmetry": 0.17, "Vzz_axis": "at 60° to its shortest bond (to O)", "isotope": "191Ir", "quadrupole_coupling_size_MHz": 498, "highest_NQR_line_MHz": 250}, "Ir2": {"Vzz_1e21_V_per_m2": 26.6, "asymmetry": 0.14, "Vzz_axis": "at 51° to its shortest bond (to O)", "isotope": "191Ir", "quadrupole_coupling_size_MHz": 524, "highest_NQR_line_MHz": 263}, "O1": {"Vzz_1e21_V_per_m2": 10.4, "asymmetry": 0.35, "isotope": "17O", "quadrupole_coupling_size_MHz": 6.46, "highest_NQR_line_MHz": 1.89}, "O2": {"Vzz_1e21_V_per_m2": -8.26, "asymmetry": 0.74, "isotope": "17O", "quadrupole_coupling_size_MHz": 5.12, "highest_NQR_line_MHz": 1.41}, "O3": {"Vzz_1e21_V_per_m2": -10.2, "asymmetry": 0.37, "isotope": "17O", "quadrupole_coupling_size_MHz": 6.31, "highest_NQR_line_MHz": 1.85}, "O4": {"Vzz_1e21_V_per_m2": 7.38, "asymmetry": 0.25, "isotope": "17O", "quadrupole_coupling_size_MHz": 4.57, "highest_NQR_line_MHz": 1.35}, "O5": {"Vzz_1e21_V_per_m2": -11.5, "asymmetry": 0.07, "isotope": "17O", "quadrupole_coupling_size_MHz": 7.13, "highest_NQR_line_MHz": 2.14}, "O6": {"Vzz_1e21_V_per_m2": -9.13, "asymmetry": 0.24, "isotope": "17O", "quadrupole_coupling_size_MHz": 5.65, "highest_NQR_line_MHz": 1.68}, "O7": {"Vzz_1e21_V_per_m2": 11.1, "asymmetry": 0.25, "isotope": "17O", "quadrupole_coupling_size_MHz": 6.89, "highest_NQR_line_MHz": 2.04}}}, "ground_state": {"method": "r²SCAN", "program": "dft", "energy_above_hull_meV_per_atom": 0, "magnetic_order": "ferromagnetic", "kind_of_order_is_decided_in_this_method": false}, "notes_on_the_results": {"notes": ["By Löwdin's projections in the DFT code, Ir1's d orbitals hold 7.09 electrons, and dxy + dx²−y² − (dxz + dyz)/2 − dz² is +0.35, with z along the axis of Vzz; Ir2's d orbitals hold 7.18 electrons, and dxy + dx²−y² − (dxz + dyz)/2 − dz² is +0.44, with z along the axis of Vzz. These counts move charge from anions to cations, so they compare only between sites with like neighbours, and to about 0.03 electron. A positive imbalance makes Vzz more positive, but uneven p orbitals, which aren't counted, often outweigh it.", "The gradient at Ir1 and Ir2 is less sure than the known error says.", "Where the asymmetry is near 1, Vzz's sign and axis say little.", "The remaining notes are on the crystal's structure and ground state.", "The magnetic order is undecided, since the lowest states are too close to rank with confidence.", "Without a U, the gap in r²SCAN of a compound with moments on an open d shell can be several times too narrow."]}, "run_times": {"this_property": ["r²SCAN single point with electric field gradients (34 atoms, 80 k-points, spin-polarised): 3.9 min on 4 vCPUs (Intel Xeon).", "r²SCAN single point (34 atoms, 80 k-points, spin-polarised): 93 s on 16 vCPUs (AMD EPYC).", "Together these used 40 vCPU-minutes."]}}